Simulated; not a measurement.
{"formula": "RuNbO4", "space_group": "I4_1md", "property": "relaxed structure and formation energy", "method": {"name": "r²SCAN", "program": "dft", "known_error": "On oxides and halides in our tests, it missed measured formation enthalpies by 0.07 eV per atom and volumes by 1% on average. Its competing phases and elements may have used any of our builds. Put on one zero, their energies agreed within 0.13 meV per atom in nine of ten, but about one magnetic run in fifty ended in another state."}, "notes": ["A learned potential took the relaxation's first steps, and DFT finished it. No distortion of lower symmetry was looked for, except any that an order of spins or orbitals brings, so the crystal may be unstable against one.", "The hull is built from a list of measured and predicted phases of these elements, in the same method. Most of those were relaxed by a learned potential and then loosely by DFT, which in a few left the potential's cell as it was.", "In our tests the cohesive energies of 22 transition metals missed by 0.4 eV per atom on average, and a compound carries its elements' errors in proportion.", "The states at the Fermi level are averaged over about 0.1 eV.", "A label such as O1 counts that element's sites, in the structure's order.", "The formation energy is relative to hcp Ru, bcc Nb and O₂ molecules.", "Without a U, r²SCAN can turn an insulating oxide or halide with moments into a metal.", "The calculation leaves out spin–orbit coupling, which is strong on Ru, and can change or remove the moments, and with them the order and any gap.", "r²SCAN can give a metal moments that are too large, or that the real one lacks, and can choose the wrong order."], "structure": {"cell": {"a": 6.793, "c": 5.811}, "sites": [["Ru", "4a", 0, 0, 0], ["Nb", "4a", 0, 0, 0.4724], ["O", "8b", 0, 0.2008, 0.7389], ["O", "8b", 0, 0.2126, 0.2523]], "relaxed_in": "r²SCAN", "before_relaxation": {"source": "a calculated one from the Alexandria database", "space_group": "I4_1md", "cell": {"a": 6.89, "c": 5.852}, "sites": [["Ru", "4a", 0, 0, 0], ["Nb", "4a", 0, 0, 0.4712], ["O", "8b", 0, 0.2003, 0.7401], ["O", "8b", 0, 0.214, 0.25]]}}, "values": {"formation_energy_eV_per_atom": -2.115, "energy_above_hull_meV_per_atom": 18, "cohesive_energy_eV_per_atom": 6.13, "band_gap_eV": 0.0, "states_at_fermi_level_per_eV_per_atom": 0.11, "unenhanced_sommerfeld_coefficient_mJ_per_K2_per_mol_of_atoms": 0.26, "density_g_per_cm3": 6.39, "volume_Å3_per_atom": 11.17, "magnetic_order": "ferromagnetic", "kind_of_order_is_decided_in_this_method": true, "net_moment_μB_per_formula_unit": 1.0, "dimensions_of_bonding": 3, "is_polar": true, "nearest_neighbours_Å": {"Nb–O": 1.93, "Ru–O": 1.95}, "neighbours": {"Ru": "6 O (2 at 1.95, 2 at 2.04 and 2 at 2.06 Å) [RuO₆ octahedron, angles 84 to 93°]", "Nb": "6 O (2 at 1.93, 2 at 2.03 and 2 at 2.06 Å) [NbO₆ octahedron, angles 83 to 97°]", "O1": "2 Nb at 2.03 and 2.06 Å and 1 Ru at 2.04 Å", "O2": "1 Nb at 1.93 Å and 2 Ru at 1.95 and 2.06 Å"}, "shortest_distances_of_other_pairs_Å": {"Ru–Nb": 2.75, "Ru–Ru": 3.69, "Nb–Nb": 3.69}, "lowest_mixture_of_other_formulas": [{"formula": "Nb2O5", "space_group": "C2/c", "share_of_atoms": 0.583, "formation_energy_eV_per_atom": -2.889, "structure_is_from": "the Materials Project"}, {"formula": "RuO2", "space_group": "P4_2/mnm", "share_of_atoms": 0.375, "formation_energy_eV_per_atom": -1.193, "structure_is_from": "the Materials Project"}, {"formula": "Ru", "share_of_atoms": 0.042}], "energy_above_that_mixture_meV_per_atom": 18}, "notes_on_the_results": {"notes": ["Through its 6 O, Ru shares edges with 2 Nb, and corners with 4 Ru (Ru–O–Ru 134°) and 4 Nb. Through its 6 O, Nb shares edges with 2 Ru, and corners with 4 Ru and 4 Nb (Nb–O–Nb 129°).", "Another structure of this formula, one built by analogy with a form of FeNbO₄, in space group C2/m, lies 99 meV per atom above the crystal.", "It has no gap, as the valence and conduction bands overlap, by at least 0.34 eV."]}, "run_times": {"relaxation_and_ground_state": ["The learned potential PET-MAD, first guess at the structure, which DFT may not use (12 atoms): 13 s on 4 vCPUs (AMD EPYC).", "r²SCAN single point, 8 runs (12 atoms): from 8 s (192 k-points, light settings) to 15 s (192 k-points, spin-polarised, light settings) on 4 vCPUs (AMD EPYC), summing to 93 s.", "r²SCAN single point, 12 runs (spin-polarised): from 8 s (24 atoms, 96 k-points, light settings) to 80 s (48 atoms, 192 k-points) on 16 vCPUs (AMD EPYC), summing to 5.4 min.", "r²SCAN relaxation, 3 runs (spin-polarised): from 13 s (24 atoms, 75 k-points, 5 steps) to 1.7 min (48 atoms, 72 k-points, 5 steps) on 16 vCPUs (AMD EPYC), summing to 2.1 min.", "r²SCAN single point with band energies, 5 runs (12 atoms, 768 k-points, spin-polarised): from 12 s (bands at 17 k-points) to 45 s (bands at 485 k-points) on 16 vCPUs (AMD EPYC), summing to 1.9 min.", "Together these used 2.6 vCPU-hours."]}}